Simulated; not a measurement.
{"formula": "La5PdAg2", "space_group": "Pbam", "property": "orbital make-up of the electronic states", "method": {"name": "r²SCAN, with Löwdin's projections of the states", "program": "our DFT code", "known_error": "In our tests on 61 crystals, our DFT code and VASP agreed within 0.05 eV on a centre and 1 point on a share nine times in ten, but another choice of orbitals often changes a share by 10 to 60% of itself, and typically moves a centre by 0.1 eV, or by 0.3 for an early metal's d and 0.7 for a metal's p."}, "notes": ["Our DFT code projects the states on free atoms' orbitals, made orthogonal by Löwdin's method, and our own script averages over energy, so counts and shares are approximate.", "A shell's centre is the mean energy of the middle 80% of its filled states, over all its element's atoms, and its marks are the means around their 10% and 90% points. Its count includes its share of the bonds, so a formally empty shell has one too.", "Energies are from the Fermi level, and states are counted down to −12 eV, or −17 for La 5d. A shell may have gaps between its marks, so its centre is a mean and needn't be a level. Weight in a distant band can pull a mark far out, and the centre too.", "Densities of states are of both spins, and are converged to about 5%, except beside narrow peaks and in dips. Those at the Fermi level are averaged over about 0.1 eV, so beside a steep edge they take in its tail.", "The rest of the states lies in shells that aren't named, such as most elements' outer s, or in no orbital, as between the atoms. Most metals' empty p shells aren't projected on, so their neighbours' counts and shares take in part of that weight.", "The d shell of La is wide enough to take in part of the neighbours' states, so its weight in the filled states and at the Fermi level can be too high.", "The f shell of La is empty in the free atom, so its count is mixed in from other states, and its weight in the filled states and at the Fermi level depends much on the projection."], "values": {"filled_shells": {"La 5d": {"electrons_per_atom": 2.3, "centre_eV": -1.39, "lower_mark_eV": -3.9, "upper_mark_eV": -0.2}, "La 4f": {"electrons_per_atom": 0.1, "centre_eV": -1.42, "lower_mark_eV": -4.4, "upper_mark_eV": -0.1}, "Pd 4d": {"electrons_per_atom": 9.1, "centre_eV": -3.64, "lower_mark_eV": -3.9, "upper_mark_eV": -3.2}, "Ag 4d": {"electrons_per_atom": 9.7, "centre_eV": -5.01, "lower_mark_eV": -5.2, "upper_mark_eV": -4.9}}, "states_at_the_fermi_level_per_eV_per_atom": 1.1, "mean_states_per_eV_per_atom_in_ranges_from_the_fermi_level": {"−1.5 to 0 eV": 0.87, "−0.3 to 0 eV": 1.21, "0 to 0.3 eV": 0.99, "0 to 1.5 eV": 1.47}, "shares_at_the_fermi_level_percent": {"La 5d": 73, "La 4f": 8, "Pd 4d": 2, "Ag 4d": 2, "the rest": 15}, "states_at_the_fermi_level_per_eV_per_atom_of_its_element": {"La 5d": 1.29, "La 4f": 0.13, "Pd 4d": 0.2, "Ag 4d": 0.066}}, "structure": {"cell": {"a": 7.173, "b": 12.477, "c": 5.321}, "sites": [["La", "2a", 0, 0, 0], ["La", "4g", 0.1627, 0.2962, 0], ["La", "4h", 0.1647, 0.6001, 0.5], ["Pd", "2c", 0, 0.5, 0], ["Ag", "4h", 0.0967, 0.8565, 0.5]], "relaxed_in": "r²SCAN", "starting_structure": "a calculated one from the Alexandria database"}, "ground_state": {"method": "r²SCAN", "program": "our DFT code", "energy_above_hull_meV_per_atom": 49, "magnetic_order": "none"}, "notes_on_the_results": {"notes": ["Within 1.5 eV of the Fermi level the density of states, per eV and atom and averaged over about 0.1 eV, is highest (2.61) at the upper end of that range. Within 1.5 eV of the Fermi level it is lowest (0.45) at the lower end of that range."]}, "run_times": {"this_property": ["Our DFT code, r²SCAN single point with density of states (16 atoms, 105 k-points, 702-point k-mesh for the density of states): 3.0 min on 16 vCPUs (Intel Xeon)."]}}